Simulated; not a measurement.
{"material": "amorphous Zr₆₂Nb₃₁Zn₇ oxide", "family": "optical oxide films and glasses", "design": {"base": "Zr", "second": "Zn", "second_percent": 7, "third": "Nb", "third_percent": 31, "fourth": null, "fourth_percent": 0}, "nominal_atomic_percent": {"Nb": 10.05, "O": 67.59, "Zn": 2.27, "Zr": 20.1}, "method": "One cell of this glass, which learned potentials quenched from the melt and DFT then relaxed. One cell's values scatter about the glass's. Springs kept the hot anions from pairing. So fast a quench leaves more disorder than a real glass has, and the composition may really crystallise or unmix. VASP then calculated the cells in r²SCAN+rVV10 at one k-point, without spin. A cell counts as relaxed if no force is over 0.15 eV/Å. A learned potential proposes how the ions follow a strain or a field, and directions in which it slides are pinned. That can leave one cell's modulus a fifth too high. The moduli are Voigt's averages, an upper bound. Neighbours are counted within 1.32 times the cation's usual distance to its three nearest anions, and their means are over the cations. The mean bond length averages each kind of bond's median. The formation energy is from the elements' crystals and molecules, whose runs had their own cutoff and k-meshes, with no correction. The electrons' responses are plain r²SCAN's. The spectrum is of independent electrons on a finer mesh, with the empty bands raised by HSE06's shift. Tauc's line is fitted where α is 30,000 to 200,000 per cm, and no gap is given where it ends well below the cells' lowest transitions. The index is at 633 nm, from ε∞ in a finite field, with that spectrum's dispersion.", "check_against_measurements": {"summary": "Against measurements on dense films and bulk glasses of oxides and oxynitrides, this method's mean error, and its root-mean-square error in a change, were: density 1% low and 5% (45 cases); Young's modulus 18% low and 21% (29 cases); index 1% high and 3% (34 cases); dielectric constant κ 3% low and 37% (76 cases); Tauc gap 13% low and 23% (31 cases, and 1 with no value). Over amorphous materials of all sorts, they were 1% high and 2% for 50 bond lengths, and 1% high and 13% for 53 coordination numbers. No formation energy or thermal conductivity was compared.", "properties": {"density": {"bar": "met", "least_change_taken_as_resolved": "12%"}, "Young's modulus": {"bar": "missed, with an error in a change of 21% (23% among films), against a bar of 11% and 64% for predicting no change", "least_change_taken_as_resolved": "26%"}, "refractive index": {"bar": "missed, with an error in a change of 4.1% among films, against a bar of 3.5% and 19% for predicting no change", "least_change_taken_as_resolved": "7%"}, "dielectric constant κ": {"bar": "missed, with an error in a change of 37% (45% among films), against a bar of 15% and 90% for predicting no change", "least_change_taken_as_resolved": "57%"}, "Tauc gap": {"bar": "missed, with an error in a change of 23%, against a bar of 9% and 39% for predicting no change", "least_change_taken_as_resolved": "26%"}, "mean bond length": {"bar": "missed, with an error in a change of 2.7% among films, against a bar of 2% and 22% for predicting no change", "least_change_taken_as_resolved": "4%"}, "mean coordination number": {"bar": "missed, with an error in a change of 13% (15% among films), against a bar of 10% and 69% for predicting no change", "least_change_taken_as_resolved": "17%"}}}, "known_limit": "In the comparison with measurements, five of nine films with much La or Zr had a calculated κ of 1.6 to 1.8 times the measured one, though two of LaLuO₃ had a third too little. So a rise in κ that comes from adding either may not be real.", "atoms_in_the_cell": {"Nb": 10, "O": 67, "Zn": 2, "Zr": 20}, "density_g_per_cm3": 5.546, "mean_coordination": 6.5, "mean_bond_length_angstrom": 2.102, "formation_energy_ev_per_atom": -3.303, "static_dielectric_constant": 30.153, "refractive_index": 2.274, "tauc_gap_ev": 4.154, "electronic_dielectric_constant": 4.95, "hse06_gap_between_levels_at_gamma_ev": 3.861, "failures": ["It gave no elastic constants. They came out unstable, which this method's noise can cause."], "structure_from_the_learned_potential": {"cubic_cell_side_angstrom": 10.627, "positions_angstrom": {"Nb": [[6.292, 5.394, 0.738], [4.26, 3.682, 2.206], [7.42, 2.703, 3.759], [7.542, 5.988, 6.202], [2.109, 7.93, 8.185], [10.539, 1.609, 2.674], [1.995, 9.653, 2.499], [4.073, 6.603, 3.08], [7.714, 10.536, 1.28], [1.241, 4.672, 4.159]], "O": [[6.711, 7.804, 6.821], [4.701, 1.376, 9.729], [6.94, 1.472, 2.386], [10.601, 4.545, 10.051], [6.21, 1.095, 7.549], [3.855, 1.337, 5.018], [9.277, 7.166, 6.603], [7.729, 4.172, 10.599], [1.339, 0.703, 1.373], [0.341, 3.671, 2.827], [0.697, 9.054, 8.64], [3.098, 7.879, 2.097], [9.314, 2.076, 4.16], [7.759, 5.898, 8.22], [8.154, 8.882, 0.395], [10.021, 0.658, 9.334], [2.808, 4.39, 8.975], [5.835, 3.565, 8.023], [3.903, 6.966, 7.739], [3.421, 9.873, 3.846], [0.251, 9.449, 5.87], [1.206, 0.702, 3.797], [5.436, 3.603, 0.683], [7.259, 3.215, 5.628], [8.745, 0.792, 6.434], [2.624, 3.362, 1.001], [8.041, 9.038, 4.696], [5.141, 9.654, 6.444], [5.578, 5.955, 9.747], [7.84, 6.446, 4.421], [0.339, 5.973, 1.375], [8.119, 4.069, 2.803], [3.079, 4.65, 3.504], [6.407, 9.677, 2.425], [8.017, 6.253, 1.34], [7.283, 0.848, 10.42], [3.692, 3.625, 6.657], [8.535, 2.733, 8.33], [6.453, 0.859, 4.881], [5.396, 2.941, 3.828], [8.24, 9.467, 8.0], [9.076, 4.72, 6.369], [5.577, 5.216, 2.697], [0.981, 8.653, 3.564], [0.277, 6.153, 4.484], [5.725, 8.861, 9.488], [3.597, 10.052, 1.052], [3.228, 6.786, 4.719], [0.868, 8.893, 0.897], [3.663, 5.538, 1.27], [2.719, 8.827, 6.538], [0.754, 1.253, 6.718], [1.072, 6.43, 7.788], [5.604, 5.665, 6.216], [4.041, 1.746, 2.134], [2.562, 7.049, 10.018], [9.234, 8.029, 2.756], [3.209, 9.374, 9.233], [1.777, 1.884, 9.465], [9.431, 7.124, 9.594], [9.384, 0.178, 2.171], [5.665, 7.333, 1.378], [9.844, 2.468, 1.023], [0.204, 3.59, 7.809], [3.231, 0.924, 7.338], [5.449, 7.653, 4.025], [1.047, 3.51, 5.508]], "Zn": [[0.633, 10.349, 10.321], [10.303, 2.539, 9.603]], "Zr": [[7.521, 7.867, 8.912], [2.276, 0.05, 5.631], [6.897, 2.559, 9.365], [4.5, 5.037, 8.0], [2.065, 2.732, 7.615], [5.023, 0.579, 3.469], [9.908, 8.019, 4.815], [9.893, 5.57, 8.141], [1.985, 5.148, 0.056], [9.929, 7.676, 0.897], [9.451, 4.481, 1.24], [5.342, 2.395, 6.155], [4.63, 7.716, 5.997], [7.222, 7.724, 2.885], [4.707, 10.488, 8.366], [9.496, 2.699, 6.427], [4.119, 8.275, 0.167], [10.072, 10.34, 7.56], [7.199, 10.009, 6.203], [3.091, 1.418, 0.285]]}}, "structure_relaxed_by_dft": {"cubic_cell_side_angstrom": 10.581, "positions_angstrom": {"Nb": [[6.21, 5.4, 0.715], [4.295, 3.701, 2.286], [7.382, 2.635, 3.744], [7.505, 5.958, 6.162], [2.065, 7.812, 8.162], [10.513, 1.629, 2.6], [1.936, 9.639, 2.516], [4.04, 6.618, 3.063], [7.719, 10.509, 1.255], [1.212, 4.665, 4.141]], "O": [[6.653, 7.77, 6.797], [4.75, 1.381, 9.7], [6.861, 1.457, 2.321], [10.58, 4.484, 10.029], [6.176, 1.053, 7.507], [3.833, 1.306, 4.916], [9.21, 7.139, 6.597], [7.67, 4.152, 10.539], [1.389, 0.772, 1.388], [0.332, 3.696, 2.771], [0.608, 8.858, 8.606], [3.036, 7.85, 2.07], [9.311, 2.054, 4.127], [7.691, 5.839, 8.174], [8.07, 8.824, 0.377], [10.079, 0.552, 9.353], [2.816, 4.365, 8.957], [5.792, 3.522, 7.953], [3.896, 6.957, 7.727], [3.371, 9.708, 3.913], [0.274, 9.381, 5.866], [1.215, 0.66, 3.787], [5.409, 3.582, 0.71], [7.269, 3.086, 5.632], [8.712, 0.742, 6.391], [2.642, 3.374, 1.04], [8.008, 8.995, 4.664], [5.097, 9.64, 6.392], [5.567, 5.985, 9.659], [7.836, 6.419, 4.393], [0.336, 6.015, 1.337], [8.083, 4.017, 2.796], [3.051, 4.686, 3.473], [6.426, 9.612, 2.407], [7.936, 6.216, 1.323], [7.32, 0.818, 10.316], [3.636, 3.644, 6.582], [8.509, 2.679, 8.308], [6.388, 0.808, 4.794], [5.419, 3.078, 3.887], [8.167, 9.412, 8.0], [9.027, 4.685, 6.338], [5.595, 5.268, 2.704], [0.912, 8.612, 3.527], [0.222, 6.12, 4.463], [5.601, 8.843, 9.413], [3.738, 10.085, 1.25], [3.168, 6.788, 4.712], [0.945, 8.945, 0.855], [3.734, 5.538, 1.244], [2.72, 8.837, 6.616], [0.748, 1.225, 6.74], [1.076, 6.335, 7.694], [5.563, 5.644, 6.15], [4.048, 1.789, 2.233], [2.556, 7.046, 9.979], [9.198, 7.981, 2.699], [3.041, 9.55, 9.366], [1.837, 1.827, 9.454], [9.357, 7.042, 9.569], [9.382, 0.155, 2.16], [5.61, 7.347, 1.358], [9.744, 2.454, 1.006], [0.196, 3.567, 7.786], [3.264, 1.007, 7.264], [5.413, 7.656, 4.011], [0.993, 3.462, 5.458]], "Zn": [[1.079, 10.327, 10.031], [10.226, 2.458, 9.574]], "Zr": [[7.439, 7.802, 8.89], [2.235, 0.057, 5.61], [6.843, 2.537, 9.33], [4.488, 5.013, 7.915], [2.051, 2.744, 7.607], [4.951, 0.396, 3.388], [9.842, 7.987, 4.788], [9.812, 5.502, 8.127], [1.981, 5.116, 0.085], [9.939, 7.745, 0.846], [9.369, 4.515, 1.225], [5.268, 2.335, 6.09], [4.575, 7.712, 5.96], [7.193, 7.673, 2.852], [4.643, 10.448, 8.309], [9.449, 2.658, 6.375], [4.08, 8.315, 0.206], [10.004, 10.253, 7.569], [7.157, 9.967, 6.178], [3.173, 1.463, 0.349]]}}, "run_times": ["melt and quench on the learned potential PET-MAD-S 1.6 (with VASP's single points, to correct its pressure), 6 runs (99 to 101 atoms): 3,876 to 4,420 s each on 4 vCPUs (Intel Xeon).", "r²SCAN+rVV10 relaxation in VASP, 6 runs (99 to 101 atoms): 805 to 2,054 s each on 16 vCPUs (AMD EPYC, Intel Xeon).", "r²SCAN response to a field in VASP, 4 runs (99 to 101 atoms): 2,154 to 3,118 s each on 16 vCPUs (AMD EPYC).", "r²SCAN+rVV10 force constants in VASP, 4 runs (99 to 101 atoms): 736 to 1,153 s each on 16 vCPUs (AMD EPYC, Intel Xeon).", "r²SCAN+rVV10 elastic constants in VASP, 5 runs (99 to 101 atoms): 1,591 to 2,805 s each on 16 vCPUs (AMD EPYC, Intel Xeon).", "HSE06 levels in VASP, 4 runs (99 to 101 atoms): 167 to 320 s each on 16 vCPUs (AMD EPYC).", "r²SCAN optical spectrum in VASP, 4 runs (99 to 101 atoms): 856 to 1,128 s each on 16 vCPUs (AMD EPYC).", "r²SCAN+rVV10 elastic constants in VASP, with no result: 2,356 s on 16 vCPUs (AMD EPYC)."]}